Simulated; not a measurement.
{"formula": "Y4Ru2CuZn", "space_group": "R-3m", "property": "relaxed structure and formation energy", "method": {"name": "r²SCAN", "program": "dft", "known_error": "On alloys and other crystals with few anions or none in our tests, it missed measured formation enthalpies by 0.05 eV per atom and volumes by 1.5% on average. Its competing phases and elements may have used any of our builds. Put on one zero, their energies agreed within 0.13 meV per atom in nine of ten, but about one magnetic run in fifty ended in another state."}, "notes": ["A learned potential took the relaxation's first steps, and DFT finished it. No distortion of lower symmetry was looked for, except any that an order of spins or orbitals brings, so the crystal may be unstable against one.", "The hull is built from a list of measured and predicted phases of these elements, in the same method. Most of those were relaxed by a learned potential and then loosely by DFT, which in a few left the potential's cell as it was.", "In our tests the cohesive energies of 22 transition metals missed by 0.4 eV per atom on average, and a compound carries its elements' errors in proportion.", "The states at the Fermi level are averaged over about 0.1 eV.", "A label such as Y1 counts that element's sites, in the structure's order.", "The formation energy is relative to hcp Y (ferromagnetic in r²SCAN, unlike the real metal; the moments lower that metal by about 40 meV per Y atom), hcp Ru, fcc Cu and hcp Zn.", "Our list of phases has no other structure of this formula, so none was compared."], "structure": {"cell": {"a": 4.872, "c": 23.876}, "sites": [["Y", "6c", 0, 0, 0.1235], ["Y", "6c", 0, 0, 0.3736], ["Ru", "6c", 0, 0, 0.2493], ["Cu", "3a", 0, 0, 0], ["Zn", "3b", 0, 0, 0.5]], "relaxed_in": "r²SCAN", "before_relaxation": {"source": "a calculated one from the Alexandria database", "space_group": "R-3m", "cell": {"a": 4.903, "c": 24.029}, "sites": [["Y", "6c", 0, 0, 0.1233], ["Y", "6c", 0, 0, 0.3737], ["Ru", "6c", 0, 0, 0.2492], ["Cu", "3a", 0, 0, 0], ["Zn", "3b", 0, 0, 0.5]]}}, "values": {"formation_energy_eV_per_atom": -0.335, "energy_above_hull_meV_per_atom": 21, "cohesive_energy_eV_per_atom": 4.64, "band_gap_eV": 0.0, "states_at_fermi_level_per_eV_per_atom": 0.64, "unenhanced_sommerfeld_coefficient_mJ_per_K2_per_mol_of_atoms": 1.5, "density_g_per_cm3": 6.97, "volume_Å3_per_atom": 20.45, "magnetic_order": "none", "dimensions_of_bonding": 3, "is_polar": false, "nearest_neighbours_Å": {"Y–Cu": 2.95, "Y–Ru": 2.97, "Y–Zn": 3.0}, "neighbours": {"Y1": "1 Cu at 2.95 Å, 4 Ru (3 at 2.97 and 1 at 3.01 Å), 3 Zn at 3.00 Å and 6 Y (3 at 3.44 and 3 at 3.49 Å)", "Y2": "4 Ru (1 at 2.97 and 3 at 3.00 Å), 3 Cu at 2.97 Å, 1 Zn at 3.02 Å and 6 Y (3 at 3.41 and 3 at 3.44 Å)", "Ru": "8 Y (4 at 2.97, 3 at 3.00 and 1 at 3.01 Å), 3 Zn at 3.44 Å and 3 Cu at 3.45 Å", "Cu": "8 Y (2 at 2.95 and 6 at 2.97 Å) and 6 Ru at 3.45 Å", "Zn": "8 Y (6 at 3.00 and 2 at 3.02 Å) and 6 Ru at 3.44 Å"}, "lowest_mixture_of_other_formulas": [{"formula": "Y2RuCu", "space_group": "P4/mmm", "share_of_atoms": 0.5, "formation_energy_eV_per_atom": -0.316, "structure_is_from": "OQMD"}, {"formula": "Y2RuZn", "space_group": "P4/mmm", "share_of_atoms": 0.5, "formation_energy_eV_per_atom": -0.396, "structure_is_from": "OQMD"}], "energy_above_that_mixture_meV_per_atom": 21}, "notes_on_the_results": {"notes": ["No lower state came from starting with parallel or opposed spins."]}, "run_times": {"relaxation_and_ground_state": ["The learned potential PET-MAD, first guess at the structure, which DFT may not use (8 atoms): 21 s on 4 vCPUs (Intel Xeon).", "r²SCAN single point, 10 runs: from 9 s (8 atoms, 196 k-points, light settings) to 27 s (16 atoms, 98 k-points, spin-polarised, light settings) on 4 vCPUs (AMD EPYC), summing to 2.6 min.", "r²SCAN single point, 2 runs (16 atoms, 128 k-points, spin-polarised, light settings): 18 to 30 s each on 16 vCPUs (AMD EPYC).", "r²SCAN relaxation (8 atoms, 256 k-points, 4 steps): 13 s on 4 vCPUs (AMD EPYC).", "r²SCAN single point with band energies (8 atoms, 256 k-points, bands at 154 k-points): 9 s on 16 vCPUs (AMD EPYC).", "Together these used 28 vCPU-minutes."]}}